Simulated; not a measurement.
{"formula": "YWN3", "space_group": "C2/c", "property": "point defect", "of": {"defect": "Nb on W's site"}, "method": {"name": "r²SCAN supercell at one k-point, searched from several starting structures in PBEsol, relaxed in VASP, given its energies by single points in our DFT code, corrected for its size, and set against HSE06's band edges", "program": "VASP 6.6.1 for the supercells' structures, with our DFT code for their energies, our DFT code for the band edges and the permittivity, and pydefect 0.10.1 for the correction", "known_error": "Twenty-four acceptors' levels were 0.26 eV from measured ones on average, and mostly too deep; formation energies were 0.5 eV off for Schottky and Frenkel pairs, nearly all in halides, and a like calculation of neutral oxygen vacancies was 0.8 eV off. All those tests but the oxygen vacancies' had VASP's energies for the supercells, and not our DFT code's. The cells weren't relaxed again in our DFT code, which would usually change the energies only slightly."}, "notes": ["Charges from +3 to −1 were calculated, in a supercell of 60 atoms whose images lie 9.5 Å apart. There, at one mean-value k-point, away from Γ, VASP relaxed 16 defect structures with PBEsol, and then, with r²SCAN, the best at each charge that the defect held. A relaxation stops, often at its first step in the second functional, once it is predicted to gain under 4 meV more in the first or 8 meV in the second, and that gain is counted. One that runs out of steps may have up to 50 meV left. The size correction (after Kumagai and Oba) uses a static permittivity of 13.3 to 17.0 by axis.", "Where Nb has a partly filled d or f shell, its levels are less sure, since r²SCAN misplaces such a shell.", "This Nb has no valence electron left to give once the defect's charge is −1, so at +3 the further holes are on the host's atoms. Only the nearest neighbours are listed, so longer bonds may be left out. HSE06 often makes so wide a gap too narrow, by a few tenths of an eV or, in the widest, by over 2 eV, so levels may lie further from one edge or both than is given, and one just inside the true gap may be missed. The edges' error also passes into the formation energies of charged states, and of those with a shallow or localised carrier.", "The remaining notes are on the crystal's structure and ground state.", "The gap in r²SCAN is typically 20 to 30% too narrow, by our tests."], "caution": "The crystal's structure or ground state is in some doubt; see the notes after the results.", "structure": {"cell": {"a": 10.997, "b": 9.484, "c": 6.237, "beta": 111.24}, "sites": [["Y", "4e", 0, 0.0893, 0.25], ["Y", "4e", 0, 0.7059, 0.25], ["W", "8f", 0.2091, 0.4093, 0.2321], ["N", "8f", 0.1112, 0.1097, 0.6535], ["N", "8f", 0.133, 0.2417, 0.154], ["N", "8f", 0.143, 0.5011, 0.4436]], "relaxed_in": "r²SCAN", "starting_structure": "a calculated one from the Materials Project"}, "values": {"host_band_gap_eV": 3.38, "stable_charges": null, "transition_levels": [{"charges": "+3/-1", "above_valence_band_eV": null, "below_conduction_band_eV": null}], "formation_energy_with_fermi_level_at_valence_band_top_eV": {"+3": null, "+2": null, "+1": null, "0": 2.44, "-1": 3.01}, "formation_energy_with_fermi_level_in_mid_gap_eV": 1.32, "growth_for_these_energies": {"favours_the_defect": "most", "chemical_potentials_from_elements_at_0_K_eV": {"Nb": -1.63, "W": -0.05}, "in_equilibrium_with": ["N₂ gas at 1000 K and 1 bar", "solid YNbN₂ from our own calculations"]}}, "ground_state": {"method": "r²SCAN", "program": "our DFT code", "energy_above_hull_meV_per_atom": 14, "magnetic_order": "none"}, "notes_on_the_results": {"notes": ["Aligned by the mean electrostatic potential, HSE06's valence-band top lies 0.44 eV below r²SCAN's, and its conduction-band bottom 0.25 eV above r²SCAN's, whose gap is 2.69 eV with the supercell's settings. These values leave out spin–orbit coupling, which narrows the ground state's gap by 0.02 eV. Unless it is said below, a deep level stays put while those edges move, so its depth changes by that edge's shift.", "The formation energies and levels are from single points in our DFT code with r²SCAN, at the same k-point, on the structures that VASP relaxed: the perfect cell's and the defect's at charges of +3, +2, +1, 0 and −1, and also as the trapped hole distorts it. The elements' energies are our DFT code's too, as the chemical potentials are. The structures, the spins, the orbitals that decide which states count and the relaxation that follows a capture are VASP's. So are r²SCAN's own gap and band edges above.", "At a charge of −1, it has 4 N at 1.85 to 2.02 Å, where W had 4 N at 1.78 to 1.93 Å. At a charge of +3, it has 5 N at 1.90 to 2.13 Å, where W had 4 N at 1.78 to 1.93 Å, and lies 1.0 Å off the site, and one N atom has moved 2.0 Å off its site, and two N have formed a bond of 1.26 Å.", "The following capture's numbers are only for information, and aren't settled, since its level may in truth be shallow. At a charge of 0 the defect can capture an electron from the conduction-band bottom, which frees 2.81 eV. The atoms then move, by 1.6 amu^½ Å in mass-weighted distance, and give 0.41 eV to phonons, so the emission peaks at 2.40 eV. Of that relaxation, 0.17 eV is the correction for the cell's size, mostly for the ions' polarisation beyond it. The motion and its forces are only those within the cell. By the forces that set off that motion, the phonons' mean energy is 65 meV, and so the Huang–Rhys factor is 6.4. That makes the band 0.38 eV wide at half its height in the cold, and 0.42 eV at 300 K. The two states' parabolas cross 3.5 eV up, which is the classical barrier to capture without light. Any error in HSE06's gap passes into these energies. This capture is at the level (0/−1), 0.57 eV above the valence-band top and 2.81 eV below the conduction-band bottom. That isn't among the levels above, since the state at a charge of 0 didn't come out stable. In that state, with one unpaired electron and 49% of the atoms' spin on one N, it has 4 N at 1.91 to 2.01 Å, where W had 4 N at 1.78 to 1.93 Å.", "N₂ is taken as no richer than at 1000 K and 1 bar, and all else is at 0 K. With the Fermi level near enough to the valence-band top, or less than 0.37 eV below the conduction-band bottom, its energy is below zero, so it would form until it had pushed the Fermi level back.", "With two or more holes, this defect may have a lower structure than the search found, since the atoms around it can then bond or move in more ways than were tried. So the values that this is likeliest to change aren't given, and the others are for the structures that were found.", "The remaining notes are on the crystal's structure and ground state.", "The crystal lies 14 meV per atom above another structure of this formula, one from our own calculations in space group Pnma."]}, "run_times": {"this_property": ["Our DFT code, r²SCAN single point, 8 runs: from 11 s (20 atoms, 36 k-points) to 59 s (60 atoms, 1 k-point, spin-polarised, charged cell) on 4 vCPUs (Intel Xeon), summing to 5.1 min.", "Our DFT code, HSE06 single point with band energies (20 atoms, 36 k-points, bands at 7 k-points): 3.3 min on 16 vCPUs (AMD EPYC).", "Our DFT code, r²SCAN single point with band energies, 2 runs (20 atoms, 75 k-points): 19 s (bands at 4 k-points) and 52 s (bands at 13 k-points) on 4 vCPUs (Intel Xeon).", "Our DFT code, r²SCAN DFPT Γ-point phonons, permittivity and Born charges with their ground state (20 atoms, 48 k-points, further k-points of its own for the field's response): 5 s on one H100 GPU.", "pydefect, finite-size charge corrections, 25 runs: 2 to 3 s each on 4 vCPUs, summing to 62 s.", "Its runs, timed or not, include those on the perfect crystal, and any on an element, but not those behind its hull of competing phases."]}}